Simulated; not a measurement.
{"formula": "Sc5Ga2Al", "space_group": "I4/mcm", "property": "orbital make-up of the electronic states", "method": {"name": "r²SCAN, with Löwdin's projections of the states", "program": "our DFT code", "known_error": "In our tests on 61 crystals, our DFT code and VASP agreed within 0.05 eV on a centre and 1 point on a share nine times in ten, but another choice of orbitals often changes a share by 10 to 60% of itself, and typically moves a centre by 0.1 eV, or by 0.3 for an early metal's d and 0.7 for a metal's p."}, "notes": ["Our DFT code projects the states on free atoms' orbitals, made orthogonal by Löwdin's method, and our own script averages over energy, so counts and shares are approximate.", "A shell's centre is the mean energy of the middle 80% of its filled states, over all its element's atoms, and its marks are the means around their 10% and 90% points. Its count includes its share of the bonds, so a formally empty shell has one too.", "Energies are from the Fermi level, and states are counted down to −17 eV. A shell may have gaps between its marks, so its centre is a mean and needn't be a level. Weight in a distant band can pull a mark far out, and the centre too.", "Densities of states are of both spins, and are converged to about 5%, except beside narrow peaks and in dips. Those at the Fermi level are averaged over about 0.1 eV, so beside a steep edge they take in its tail.", "The rest of the states lies in shells that aren't named, such as most elements' outer s, or in no orbital, as between the atoms. Most metals' empty p shells aren't projected on, so their neighbours' counts and shares take in part of that weight.", "The d shell of Sc is wide enough to take in part of the neighbours' states, so its weight in the filled states and at the Fermi level can be too high."], "caution": "The crystal's structure or ground state is in some doubt; see the notes after the results.", "structure": {"cell": {"a": 7.224, "c": 13.047}, "sites": [["Sc", "4c", 0, 0, 0], ["Sc", "16l", 0.1669, 0.6669, 0.1459], ["Ga", "8h", 0.3727, 0.8727, 0], ["Al", "4a", 0, 0, 0.25]], "relaxed_in": "r²SCAN", "starting_structure": "a calculated one from the Alexandria database"}, "values": {"filled_shells": {"Sc 3d": {"electrons_per_atom": 1.7, "centre_eV": -1.34, "lower_mark_eV": -4.2, "upper_mark_eV": -0.3}, "Ga 4s": {"electrons_per_atom": 1.2, "centre_eV": -6.54, "lower_mark_eV": -8.2, "upper_mark_eV": -3.6}, "Ga 4p": {"electrons_per_atom": 2.8, "centre_eV": -2.04, "lower_mark_eV": -5.0, "upper_mark_eV": -0.7}, "Al 3p": {"electrons_per_atom": 2.9, "centre_eV": -1.63, "lower_mark_eV": -3.3, "upper_mark_eV": -0.5}}, "states_at_the_fermi_level_per_eV_per_atom": 0.74, "mean_states_per_eV_per_atom_in_ranges_from_the_fermi_level": {"−1.5 to 0 eV": 0.84, "−0.3 to 0 eV": 0.47, "0 to 0.3 eV": 1.1, "0 to 1.5 eV": 1.0}, "shares_at_the_fermi_level_percent": {"Sc 3d": 80, "Ga 4p": 9, "Al 3p": 2, "Ga 4s": 1, "the rest": 8}, "states_at_the_fermi_level_per_eV_per_atom_of_its_element": {"Sc 3d": 0.95, "Ga 4s": 0.022, "Ga 4p": 0.27, "Al 3p": 0.15}}, "ground_state": {"method": "r²SCAN", "program": "our DFT code", "energy_above_hull_meV_per_atom": 33, "magnetic_order": "ferromagnetic", "kind_of_order_is_decided_in_this_method": false}, "notes_on_the_results": {"notes": ["Within 1.5 eV of the Fermi level the density of states, per eV and atom and averaged over about 0.1 eV, is highest (1.95) at +0.40 eV. It stays above half of that from +0.12 to +0.78 eV. Within 1.5 eV of the Fermi level it is lowest (0.31) at +1.40 eV.", "The remaining notes are on the crystal's structure and ground state.", "The magnetic order is undecided, since the lowest states are too close to rank with confidence. DFT often gives a metal weak moments that the real one lacks, so this one's may not be real."]}, "run_times": {"this_property": ["Our DFT code, r²SCAN single point with density of states (16 atoms, 6×6×6 k-mesh, 11×11×11 k-mesh for the density of states, spin-polarised): 69 s on 16 vCPUs (AMD EPYC)."]}}